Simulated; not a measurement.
{"formula": "HfTi2N4", "space_group": "Cmcm", "property": "band gap", "method": {"name": "HSE06, without phonons or spin–orbit coupling, but for the values that name the coupling", "program": "dft", "known_error": "In our tests HSE06 closed several narrow gaps, of up to 0.3 eV, and an optical one of 0.75 eV. A zero can also be false where the real crystal has a lower symmetry."}, "notes": ["The calculation keeps the crystal's symmetry, so it could miss a gap that needs orbitals or charges to order, or atoms to pair."], "caution": "The crystal's structure or ground state is in some doubt; see the notes after the results.", "structure": {"cell": {"a": 2.963, "b": 9.745, "c": 9.97}, "sites": [["Hf", "4c", 0, 0.1157, 0.25], ["Ti", "8f", 0, 0.3684, 0.0707], ["N", "4a", 0, 0, 0], ["N", "4c", 0, 0.4595, 0.25], ["N", "8f", 0, 0.2688, 0.6186]], "relaxed_in": "r²SCAN", "starting_structure": "a calculated one from the Alexandria database"}, "values": {"band_gap_eV": 0.0, "band_gap_with_spin_orbit_eV": 0.0}, "ground_state": {"method": "r²SCAN", "program": "dft", "energy_above_hull_meV_per_atom": 27, "band_gap_eV": 0.0, "band_gap_with_spin_orbit_eV": 0.0, "magnetic_order": "none"}, "notes_on_the_results": {"notes": ["The valence and conduction bands overlap, by at least 0.05 eV.", "When HSE06 is made self-consistent with spin–orbit coupling, any gap is still under 0.05 eV.", "The remaining notes are on the crystal's structure and ground state.", "The ground state's bands, in r²SCAN, touch or overlap only slightly, and that functional can close a real gap."]}, "run_times": {"this_property": ["HSE06 single point with band energies (14 atoms, 96 k-points, bands at 2 k-points): 67 s on 16 vCPUs (AMD EPYC).", "HSE06 single point (14 atoms, 96 k-points): 36 s on 16 vCPUs (AMD EPYC).", "HSE06+SOC single point with band energies (14 atoms, 96 k-points, bands at 2 k-points): 5.2 min on 32 vCPUs (AMD EPYC).", "Together these used 3.3 vCPU-hours."]}}